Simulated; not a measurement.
{"formula": "Ba2NiSn3", "space_group": "Fmmm", "property": "relaxed structure and formation energy", "method": {"name": "r²SCAN", "program": "dft", "known_error": "On alloys and other crystals with few anions or none in our tests, it missed measured formation enthalpies by 0.05 eV per atom and volumes by 1.5% on average. Its competing phases and elements may have used any of our builds. Put on one zero, their energies agreed within 0.13 meV per atom in nine of ten, but about one magnetic run in fifty ended in another state."}, "notes": ["A learned potential took the relaxation's first steps, and DFT finished it. No distortion of lower symmetry was looked for, except any that an order of spins or orbitals brings, so the crystal may be unstable against one.", "The values with spin–orbit coupling rest on a further run, with no atom moved. All the others leave it out.", "The hull is built from a list of measured and predicted phases of these elements, in the same method. Most of those were relaxed by a learned potential and then loosely by DFT, which in a few left the potential's cell as it was.", "In our tests the cohesive energies of 22 transition metals missed by 0.4 eV per atom on average, and a compound carries its elements' errors in proportion.", "The states at the Fermi level are averaged over about 0.1 eV.", "A label such as Ba1 counts that element's sites, in the structure's order.", "The formation energy is relative to bcc Ba, ferromagnetic fcc Ni and grey Sn.", "Our list of phases has no other structure of this formula, so none was compared.", "r²SCAN puts grey tin, the reference for Sn, about 0.1 eV per atom too far below white tin, the metal (against the real difference in Mehl et al., arXiv:2010.07168). So a metal's formation energy can be about 0.1 eV too high for each Sn atom, as our fit to measured intermetallics also finds, with a wide scatter. That changes its energy above the hull only where elemental Sn is a competing phase."], "structure": {"cell": {"a": 9.296, "b": 10.347, "c": 16.181}, "sites": [["Ba", "8f", 0.25, 0.25, 0.25], ["Ba", "8h", 0, 0.258, 0], ["Ni", "8i", 0, 0, 0.1684], ["Sn", "8i", 0, 0, 0.322], ["Sn", "16n", 0.2289, 0, 0.0892]], "relaxed_in": "r²SCAN", "before_relaxation": {"source": "a guess, made by putting other elements into a known structure and scaling its cell", "space_group": "Fmmm", "cell": {"a": 9.481, "b": 9.98, "c": 16.425}, "sites": [["Ba", "8f", 0.25, 0.25, 0.25], ["Ba", "8h", 0, 0.2495, 0], ["Ni", "8i", 0, 0, 0.1672], ["Sn", "8i", 0, 0, 0.3271], ["Sn", "16n", 0.2401, 0, 0.0866]]}}, "values": {"formation_energy_eV_per_atom": -0.58, "energy_above_hull_meV_per_atom": 65, "cohesive_energy_eV_per_atom": 3.67, "band_gap_eV": 0.0, "states_at_fermi_level_per_eV_per_atom": 0.63, "unenhanced_sommerfeld_coefficient_mJ_per_K2_per_mol_of_atoms": 1.49, "density_g_per_cm3": 5.88, "volume_Å3_per_atom": 32.42, "magnetic_order": "none", "formation_energy_with_spin_orbit_eV_per_atom": -0.584, "band_gap_with_spin_orbit_eV": 0.0, "states_at_fermi_level_with_spin_orbit_per_eV_per_atom": 0.64, "dimensions_of_bonding": 3, "is_polar": false, "nearest_neighbours_Å": {"Ni–Sn": 2.48, "Ba–Sn": 3.67}, "neighbours": {"Ba1": "8 Sn at 3.67 Å and 4 Ni at 3.72 Å", "Ba2": "10 Sn (4 at 3.71, 2 at 3.82 and 4 at 3.83 Å) and 2 Ni at 3.82 Å", "Ni": "3 Sn (2 at 2.48 and 1 at 2.49 Å) and 6 Ba (4 at 3.72 and 2 at 3.82 Å)", "Sn1": "1 Ni at 2.49 Å, 2 Sn at 2.90 Å and 6 Ba (4 at 3.67 and 2 at 3.82 Å)", "Sn2": "1 Ni at 2.48 Å, 2 Sn at 2.89 and 2.90 Å and 6 Ba (2 at 3.67, 2 at 3.71 and 2 at 3.83 Å)"}, "lowest_mixture_of_other_formulas": [{"formula": "BaSn", "space_group": "Cmcm", "share_of_atoms": 0.556, "formation_energy_eV_per_atom": -0.846, "structure_is_from": "the Materials Project"}, {"formula": "Ni3Sn2", "space_group": "Pnma", "share_of_atoms": 0.278, "formation_energy_eV_per_atom": -0.215, "structure_is_from": "the Materials Project"}, {"formula": "BaSn2", "space_group": "P-3m1", "share_of_atoms": 0.167, "formation_energy_eV_per_atom": -0.696, "structure_is_from": "the Materials Project"}], "energy_above_that_mixture_meV_per_atom": 65}, "notes_on_the_results": {"notes": ["No lower state came from starting with parallel or opposed spins."]}, "run_times": {"relaxation_and_ground_state": ["The learned potential PET-OMat, first guess at the structure, which DFT may not use (12 atoms): 9 s on 4 vCPUs (AMD EPYC).", "r²SCAN single point, 7 runs (12 atoms): from 25 s (96 k-points, light settings) to 81 s (96 k-points, spin-polarised, light settings) on 4 vCPUs (Intel Xeon), summing to 5.1 min.", "r²SCAN single point, 5 runs: from 10 s to 31 s (both of those: 24 atoms, 48 k-points, spin-polarised, light settings) on 16 vCPUs, summing to 95 s.", "r²SCAN relaxation, 2 runs (12 atoms): 15 s (243 k-points, 4 steps) and 27 s (128 k-points, 5 steps) on 16 vCPUs.", "r²SCAN single point with band energies (12 atoms, 128 k-points, bands at 102 k-points): 18 s on 16 vCPUs (Intel Xeon).", "r²SCAN single point with density of states (12 atoms, 63 k-points, 504-point k-mesh for the density of states): 9 s on 16 vCPUs (AMD EPYC).", "r²SCAN+SOC single point with density of states (12 atoms, 63 k-points, 504-point k-mesh for the density of states): 42 s on 16 vCPUs (AMD EPYC).", "Together these used 76 vCPU-minutes."]}}